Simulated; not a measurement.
{"formula": "SrTc2F11", "space_group": "I4/mcm", "property": "refractive index and optical absorption", "method": {"name": "r²SCAN by independent particles, moved to HSE06's gap, without excitons, local fields, phonons or spin–orbit coupling", "program": "dft", "known_error": "Our tests don't cover a spectrum that fails its checks."}, "notes": ["The remaining notes are on the crystal's structure and ground state.", "r²SCAN can choose the wrong magnetic order, or give one to a crystal that really has none."], "caution": "Some of these results are doubtful; see the notes after them.", "structure": {"cell": {"a": 8.973, "c": 10.783}, "sites": [["Sr", "4a", 0, 0, 0.25], ["Tc", "8h", 0.1587, 0.6587, 0], ["F", "4d", 0, 0.5, 0], ["F", "8h", 0.3019, 0.8019, 0], ["F", "32m", 0.0552, 0.232, 0.3747]], "relaxed_in": "r²SCAN", "starting_structure": "a calculated one from the Alexandria database"}, "values": {"refractive_index_at_589_nm": null, "onset_of_direct_absorption_at_1_per_μm_eV": null}, "ground_state": {"method": "r²SCAN", "program": "dft", "energy_above_hull_meV_per_atom": 0, "magnetic_order": "antiferromagnetic", "kind_of_order_is_decided_in_this_method": false}, "notes_on_the_results": {"notes": ["The unshifted direct gap is under 0.15 eV. The dipoles grow as one over that gap, and a shift doesn't shrink them, so the absorption near the edge can be far too high. So none of the figures in these notes is given as a value.", "Optical spectrum by independent particles, in the DFT code with r²SCAN, without excitons, local fields, phonons or spin–orbit coupling. Every transition is moved up by 0.52 eV, which makes the least direct gap 0.66 eV, as in HSE06. That is also its band gap, to within 0.02 eV.", "The transition across r²SCAN's least direct gap is forbidden or nearly so: its Kane energy 2|p|²/m is under 0.01 eV. No transition at that point up to 3.0 eV higher has a mean Kane energy of 1 eV. But absorption is strong just above that gap, from transitions at other k-points, so this one doesn't describe the edge, which is given no Kane energy.", "Averaged over polarisations, absorption reaches 1 per μm (10⁴ cm⁻¹) at 0.68 eV, which is 0.03 eV above the band gap of 0.65 eV, and 10 per μm at 0.71 eV. At 589 nm (2.10 eV) there is none.", "Some polarisation reaches 1 per μm at 0.67 eV, and at 0.76 eV all of them do, a spread of 0.09 eV. By axis, it is first reached at 0.67 eV across c and 0.69 eV along c.", "Up to 8 eV, the mean ε₂, smoothed by 0.1 eV, has peaks of 15 at 0.9 eV, 0.64 at 4.3 eV and 3.6 at 6.3 eV.", "With the ions held, the mean permittivity is 6.79 in the static limit, for a long-wave index of 2.61 and a birefringence of 1.505. At 589 nm the mean refractive index is 1.41 (1.27 across c and 1.65 along c), with a birefringence of 0.460. That photon's energy lies above the direct gap, so the index there is the real part of a complex one, and can change fast with the wavelength. The mean index rises by 0.2213 from 656 to 486 nm, for an Abbe number of 1.9, which doesn't count, since the crystal absorbs at or near those wavelengths.", "Sunlight (AM1.5G) offers 61.1 mA/cm² above the band gap of 0.65 eV, of which a film 500 nm thick on a mirror, with no reflection at its front, absorbs 29.0. With only the radiative loss of a perfect absorber with that gap, the film's efficiency would be 9.5%.", "The shift exceeds the gap that it corrects, so the strength of the absorption near the edge is uncertain. In a magnet one shift for all transitions is crude, and those within an ion's own shell, which colour many such crystals, are missing. Its magnetic order, with its orbitals, has less symmetry than the given structure, and so adds to any difference between polarisations. Domains, or warmth, would average that part out.", "The order of its spins splits polarisations that the given structure makes alike, so the spread of the onsets is unsure, and the birefringence may owe something to that order.", "The remaining notes are on the crystal's structure and ground state.", "In its magnetic order, a distortion shifts atoms by up to 0.01 Å, which is averaged out in the structure that is given.", "Without a U, the gap in r²SCAN of a compound with moments on an open d shell can be several times too narrow."]}, "run_times": {"this_property": ["HSE06 single point with band energies, 3 runs (56 atoms, 8 k-points, bands at 5 k-points, spin-polarised): 1.9 to 2.2 min each on 32 vCPUs (Intel Xeon), summing to 6.2 min.", "PBEsol+U single point, 6 runs (56 atoms, 4 k-points, spin-polarised): 17 to 87 s each on 4 vCPUs (Intel Xeon), summing to 4.8 min.", "PBEsol+U search for the lowest filling of the orbitals (56 atoms, 4 k-points, spin-polarised, light settings): 3.0 min on 16 vCPUs (Intel Xeon).", "r²SCAN single point with independent-particle optics (56 atoms, 96 k-points, 24-point k-mesh for the optics, 473 bands, k·p interpolation between the k-points, spin-polarised): 8.2 min on 16 vCPUs (Intel Xeon).", "r²SCAN single point with independent-particle optics (56 atoms, 96 k-points, 1 k-point for the optics, 125 empty bands, spin-polarised): 4.3 min on 16 vCPUs (Intel Xeon).", "Together these used 7.8 vCPU-hours."]}}